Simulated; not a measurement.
{"formula": "CaPtO3", "space_group": "Cmcm", "property": "relaxed structure and ground state", "method": {"name": "revPBE+D3", "program": "dft", "in_general": "The crystal is relaxed with density functional theory in a plane-wave PAW code, using revPBE+D3, with spin. That is revPBE, a GGA functional, with the D3(BJ) correction for dispersion forces. DFT starts from a learned potential's guess (PET-MAD or PET-OMat) where that lies near the starting structure, and from the starting structure too where the guess goes far. A few collinear magnetic orders are tried wherever a moment survives, and the relaxation keeps the starting symmetry unless such an order lowers it. All this is at 0 K, for perfectly ordered crystals, without zero-point energy, spin–orbit coupling or a Hubbard U."}, "structure": {"cell": {"a": 3.155, "b": 9.861, "c": 7.371}, "sites": [["Ca", "4c", 0, 0.2493, 0.25], ["Pt", "4a", 0, 0, 0], ["O", "4c", 0, 0.9158, 0.25], ["O", "8f", 0, 0.3708, 0.5473]], "relaxed_in": "revPBE+D3", "starting_structure": "a measured one from the Crystallography Open Database", "before_relaxation": {"space_group": "Cmcm", "cell": {"a": 3.126, "b": 9.92, "c": 7.351}, "sites": [["Ca", "4c", 0, 0.25, 0.25], ["Pt", "4a", 0, 0, 0], ["O", "4c", 0, 0.9253, 0.25], ["O", "8f", 0, 0.377, 0.5451]]}}, "values": {"volume_Å3_per_atom": 11.46, "density_g_per_cm3": 8.2, "formation_energy_eV_per_atom": -1.558, "band_gap_eV": 1.27, "least_direct_gap_eV": 1.37, "magnetic_order": "none"}, "measured": ["Measured at an unlisted temperature: a = 3.126 Å, b = 9.920 Å and c = 7.351 Å (Ohgushi et al., Physics and Chemistry of Minerals, 2008; COD 9010961). That crystal was made under high pressure. The relaxed volume is 0.6% larger. In the measured cell, the relaxed fractional coordinates put every atom within 0.10 Å of its measured place."], "notes_on_the_results": {"notes": ["Relaxed CaPtO₃: space group Cmcm, 10 atoms in the primitive cell, 11.46 Å³ per atom, 8.20 g/cm³", "Neighbours: Ca has 8 O (2 at 2.28, 4 at 2.47 and 2 at 2.50 Å) [1 more O at 3.29 Å]. Pt has 6 O (2 at 2.02 and 4 at 2.06 Å) [PtO₆ octahedron, angles 80 to 100°]. O1 has 2 Pt at 2.02 Å (131° apart) and 2 Ca at 2.28 Å. O2 has 2 Pt at 2.06 Å (100° apart) and 3 Ca (2 at 2.47 and 1 at 2.50 Å). The shortest Ca–Pt distance is 3.07 Å, Ca–Ca 3.15 Å and Pt–Pt 3.15 Å.", "Formation energy: −1.558 eV per atom, from fcc Ca (space group Fm-3m), fcc Pt (space group Fm-3m) and O₂ molecules.", "Magnetism: no moments survive from a start with parallel spins.", "Band gap (revPBE+D3): 1.27 eV, indirect, from a point near k = (0.45, 1, 0) to a point near k = (0.34, 1, 0.31). The least direct gap is 1.37 eV, at a point near k = (0.37, 1, 0). Here k is in the reciprocal axes of the conventional cell."]}, "run_times": {"this_calculation": ["revPBE+D3 single point, 2 runs (10 atoms): 6 s (96 k-points, spin-polarised) and 6 s (400 k-points) on 4 vCPUs (AMD EPYC).", "revPBE+D3 relaxation (10 atoms, 96 k-points, 6 steps): 7 s on 4 vCPUs (AMD EPYC).", "revPBE+D3 single point with band energies, 2 runs (10 atoms, 96 k-points): 5 s (bands at 24 k-points) and 7 s (bands at 101 k-points) on 4 vCPUs (AMD EPYC).", "s-dftd3, D3 dispersion energies at several volumes (10 atoms): 2 s on 4 vCPUs (AMD EPYC).", "Together these used 2.2 vCPU-minutes."]}}